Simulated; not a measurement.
{"formula": "Ca2BiScO6", "space_group": "P2_1/c", "property": "Bader charges", "method": {"name": "r²SCAN, with Bader's analysis of the density", "program": "our DFT code", "known_error": "In our tests on over 100 crystals, our DFT code's and VASP's mean charges of an element differed by 0.01 e in the median, and by about 0.3 e at most, in perchlorates, where our DFT code's match a calculation with all the electrons."}, "notes": ["A Bader charge is not an oxidation state: in a salt it's usually smaller, and in an alloy it also counts how the atoms share the space.", "Our own script averages the atoms' charges, and gives any maximum of the density on a bond between two like atoms of a non-metal or metalloid to those atoms.", "The values leave out spin–orbit coupling.", "The remaining notes are on the crystal's structure and ground state.", "The gap in r²SCAN is typically 20 to 30% too narrow, by our tests."], "structure": {"cell": {"a": 5.57, "b": 5.769, "c": 9.739, "beta": 124.76}, "sites": [["Ca", "4e", 0.2655, 0.0553, 0.7502], ["Bi", "2a", 0, 0, 0], ["Sc", "2d", 0.5, 0, 0.5], ["O", "4e", 0.1396, 0.0437, 0.2495], ["O", "4e", 0.2542, 0.7001, 0.0583], ["O", "4e", 0.3605, 0.2, 0.0573]], "relaxed_in": "r²SCAN", "starting_structure": "a calculated one from the Alexandria database"}, "values": {"mean_charges_e": {"Ca": 1.6, "Bi": 2.6, "Sc": 2.11, "O": -1.32}, "mean_basin_volumes_Å3": {"Ca": 11.8, "Bi": 12.2, "Sc": 8.3, "O": 14.1}}, "ground_state": {"method": "r²SCAN", "program": "our DFT code", "energy_above_hull_meV_per_atom": 0, "magnetic_order": "none"}, "run_times": {"this_property": ["Our DFT code, r²SCAN single point with Bader charges (20 atoms, 150 k-points): 11 s on 16 vCPUs (AMD EPYC)."]}}